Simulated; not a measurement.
{"formula": "Hg3O2(SO4)", "space_group": "P3_121", "property": "spin–orbit splittings at the band edges", "method": {"name": "r²SCAN with spin–orbit coupling", "program": "dft", "known_error": "In our tests on 11 semiconductors with no atom heavier than tellurium, r²SCAN's split-off energies were typically 5% under the measured ones (in Carrier and Wei, arXiv:cond-mat/0403409), while its gaps are usually too narrow, and its spin splittings have had only one test against measurement (Sakano et al., arXiv:1205.3005)."}, "notes": ["The bands, and so the gap, were made self-consistent with spin–orbit coupling, with no atom moved.", "Coordinates of k are in the reciprocal axes of the conventional cell."], "caution": "Some of these results are doubtful; see the notes after them.", "structure": {"cell": {"a": 7.06, "c": 10.008}, "sites": [["Hg", "3a", 0.2933, 0, "1/3"], ["Hg", "6c", 0.1916, 0.6843, 0.0173], ["S", "3a", 0.7711, 0, "1/3"], ["O", "6c", 0.0302, 0.1912, 0.9281], ["O", "6c", 0.1129, 0.7036, 0.7657], ["O", "6c", 0.1507, 0.6725, 0.285]], "relaxed_in": "r²SCAN+rVV10", "starting_structure": "a calculated one from the Materials Project"}, "values": {"r²SCAN_gap_without_the_coupling_eV": 1.06, "r²SCAN_gap_with_the_coupling_eV": 1.01, "valence_top_at": "near k = (0.5, 0, 0.42)", "conduction_bottom_at": "Γ", "valence_spin_splitting_meV": 10, "valence_spin_splitting_coefficient_α_eV_Å": 0.1, "conduction_spin_splitting_meV": 0, "conduction_spin_splitting_coefficient_α_eV_Å": "under 0.05"}, "ground_state": {"method": "r²SCAN+rVV10", "program": "dft", "energy_above_hull_meV_per_atom": 0, "magnetic_order": "none"}, "notes_on_the_results": {"notes": ["r²SCAN's gap with the coupling, 1.01 eV, is well under HSE06's with spin–orbit coupling, 2.11, which can make the spin splittings many times too large.", "Without the coupling, neither edge is a threefold level that lies clear of the other bands, so no split-off energy is given.", "Spins at the valence edge: the band's two branches lie 10 meV apart. The edge lies 0.052 Å⁻¹ from L, where time reversal makes them meet, and 2.0 meV higher than the band there. Near L they part by 2αk, with a linear coefficient α of 0.10 eV Å along [0 0 1] and next to nothing across it. The spins keep mostly to one axis, roughly along [2 1 0]. Their component along it makes up 94% of their squared length, with each direction of k weighted by its splitting squared. The points that are equivalent to it, or nearly, have other axes, and over them all the share is 48%. Rashba's pattern makes up 36% of the spins' squared length, with the same weights.", "Spins at the conduction edge: the band's two branches lie within 1 meV of each other. Near Γ they have no splitting that is linear in k, or one with a coefficient under 0.05 eV Å. The fit gives about 0.019, which is too small to be resolved here.", "The remaining notes are on the crystal's structure and ground state.", "At its size, the gap in r²SCAN+rVV10 is typically 20 to 40% too narrow, by our tests, and can be under half the real one."]}, "run_times": {"this_property": ["r²SCAN single point (30 atoms, 36 k-points): 30 s on 4 vCPUs (Intel Xeon).", "r²SCAN single point (30 atoms, 108 k-points): 15 s on 16 vCPUs (AMD EPYC).", "r²SCAN single point with band energies, 2 runs (30 atoms, 36 k-points): 10 s (bands at 25 k-points) and 17 s (bands at 11 k-points) on 16 vCPUs.", "r²SCAN+SOC single point with band energies (30 atoms, 36 k-points, with a search for the band edges over many further k-points): 71 s on 16 vCPUs (AMD EPYC).", "Together these used 32 vCPU-minutes."]}}